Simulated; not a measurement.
{"material": "amorphous Si₆₄Sr₃₆ oxide", "family": "silicate glasses and oxynitrides", "design": {"base": "Si", "second": "Sr", "second_percent": 36, "third": null, "third_percent": 0, "fourth": null, "fourth_percent": 0, "nitrogen": 0}, "nominal_atomic_percent": {"O": 62.12, "Si": 24.24, "Sr": 13.64}, "method": "One cell of this glass, which learned potentials quenched from the melt and DFT then relaxed. One cell's values scatter about the glass's. Springs kept the hot anions from pairing. So fast a quench leaves more disorder than a real glass has, and the composition may really crystallise or unmix. VASP then calculated the cells in r²SCAN+rVV10 at one k-point, without spin. A cell counts as relaxed if no force is over 0.15 eV/Å. A learned potential proposes how the ions follow a strain or a field, and directions in which it slides are pinned. That can leave one cell's modulus a fifth too high. The moduli are Voigt's averages, an upper bound. Neighbours are counted within 1.32 times the cation's usual distance to its three nearest anions, and their means are over the cations. The mean bond length averages each kind of bond's median. The formation energy is from the elements' crystals and molecules, whose runs had their own cutoff and k-meshes, with no correction. The electrons' responses are plain r²SCAN's. The spectrum is of independent electrons on a finer mesh, with the empty bands raised by HSE06's shift. Tauc's line is fitted where α is 30,000 to 200,000 per cm, and no gap is given where it ends well below the cells' lowest transitions. The index is at 633 nm, from ε∞ in a finite field, with that spectrum's dispersion.", "check_against_measurements": {"summary": "Against measurements on dense films and bulk glasses of oxides and oxynitrides, this method's mean error, and its root-mean-square error in a change, were: density 1% low and 5% (45 cases); Young's modulus 18% low and 21% (29 cases); index 1% high and 3% (34 cases); dielectric constant κ 3% low and 37% (76 cases); Tauc gap 13% low and 23% (31 cases, and 1 with no value). Over amorphous materials of all sorts, they were 1% high and 2% for 50 bond lengths, and 1% high and 13% for 53 coordination numbers. No formation energy or thermal conductivity was compared.", "properties": {"density": {"bar": "met", "least_change_taken_as_resolved": "12%"}, "Young's modulus": {"bar": "missed, with an error in a change of 21% (23% among films), against a bar of 11% and 64% for predicting no change", "least_change_taken_as_resolved": "26%"}, "refractive index": {"bar": "missed, with an error in a change of 4.1% among films, against a bar of 3.5% and 19% for predicting no change", "least_change_taken_as_resolved": "7%"}, "dielectric constant κ": {"bar": "missed, with an error in a change of 37% (45% among films), against a bar of 15% and 90% for predicting no change", "least_change_taken_as_resolved": "57%"}, "Tauc gap": {"bar": "missed, with an error in a change of 23%, against a bar of 9% and 39% for predicting no change", "least_change_taken_as_resolved": "26%"}, "mean bond length": {"bar": "missed, with an error in a change of 2.7% among films, against a bar of 2% and 22% for predicting no change", "least_change_taken_as_resolved": "4%"}, "mean coordination number": {"bar": "missed, with an error in a change of 13% (15% among films), against a bar of 10% and 69% for predicting no change", "least_change_taken_as_resolved": "17%"}}}, "atoms_in_the_cell": {"O": 62, "Si": 24, "Sr": 14}, "density_g_per_cm3": 3.318, "youngs_modulus_gpa": 61.037, "mean_coordination": 4.974, "mean_bond_length_angstrom": 2.101, "formation_energy_ev_per_atom": -3.141, "static_dielectric_constant": 7.275, "refractive_index": 1.607, "tauc_gap_ev": 6.121, "bulk_modulus_gpa": 49.88, "shear_modulus_gpa": 23.547, "electronic_dielectric_constant": 2.543, "hse06_gap_between_levels_at_gamma_ev": 5.661, "failures": [], "structure_from_the_learned_potential": {"cubic_cell_side_angstrom": 11.372, "positions_angstrom": {"O": [[3.675, 6.019, 8.895], [2.811, 10.521, 4.882], [8.33, 1.776, 2.783], [4.832, 8.001, 1.511], [4.388, 4.979, 0.738], [3.617, 8.454, 7.966], [3.56, 1.548, 8.656], [9.902, 9.278, 4.778], [11.233, 7.056, 0.352], [4.493, 6.584, 6.372], [9.399, 10.643, 9.33], [10.428, 10.648, 6.925], [5.212, 4.329, 7.499], [2.281, 7.098, 1.092], [1.014, 3.597, 2.587], [8.921, 6.38, 1.537], [0.751, 10.063, 3.398], [2.847, 2.076, 11.253], [3.93, 1.653, 5.138], [6.239, 7.573, 8.035], [7.551, 2.072, 9.087], [6.279, 11.243, 4.968], [5.169, 11.263, 1.846], [4.4, 0.091, 10.724], [6.65, 7.157, 10.989], [9.258, 8.815, 0.232], [10.453, 8.197, 2.546], [9.768, 10.865, 2.667], [9.435, 6.76, 6.804], [3.072, 8.762, 3.054], [10.78, 1.806, 3.746], [1.379, 8.039, 4.975], [7.895, 9.86, 6.516], [10.984, 4.031, 11.001], [7.549, 3.352, 0.06], [0.381, 1.249, 1.358], [0.625, 6.5, 7.306], [6.949, 0.715, 11.341], [8.14, 2.97, 6.698], [5.338, 2.519, 10.306], [8.605, 5.487, 3.956], [9.125, 0.394, 5.033], [6.515, 5.527, 2.302], [1.5, 1.077, 6.075], [9.923, 3.211, 8.653], [7.419, 7.836, 3.322], [5.408, 8.988, 5.926], [2.674, 4.802, 6.78], [0.866, 4.235, 8.616], [4.764, 3.733, 3.14], [4.211, 8.144, 10.456], [1.775, 7.575, 9.933], [5.655, 10.947, 7.622], [6.183, 9.635, 11.352], [0.358, 4.3, 5.875], [0.68, 10.626, 9.021], [10.299, 5.889, 9.195], [3.877, 6.142, 3.02], [1.129, 9.463, 0.43], [2.028, 1.317, 3.422], [10.508, 8.453, 8.487], [7.772, 4.742, 8.639]], "Si": [[4.963, 5.032, 2.225], [3.268, 7.559, 9.311], [0.689, 2.026, 2.707], [4.059, 5.381, 7.401], [10.805, 4.351, 9.468], [3.94, 1.632, 10.189], [9.42, 0.9, 3.494], [3.44, 7.442, 2.154], [6.928, 2.17, 10.598], [10.648, 10.121, 8.492], [10.568, 9.596, 3.322], [5.011, 7.956, 7.125], [2.57, 0.817, 4.93], [8.309, 3.304, 8.26], [9.274, 10.347, 5.841], [5.678, 11.136, 0.327], [5.522, 8.14, 0.037], [6.308, 10.371, 6.309], [1.961, 9.258, 4.204], [7.817, 6.38, 2.86], [9.868, 7.64, 1.072], [1.221, 7.923, 0.091], [10.526, 6.92, 7.952], [1.082, 4.935, 7.151]], "Sr": [[10.463, 10.969, 0.047], [10.733, 6.57, 4.799], [10.676, 2.077, 6.414], [5.708, 9.367, 3.448], [7.935, 8.706, 9.468], [2.738, 3.928, 4.398], [1.982, 4.24, 0.352], [5.941, 1.686, 3.39], [2.679, 10.91, 7.781], [7.372, 5.579, 6.382], [5.526, 1.94, 7.203], [2.504, 11.323, 1.187], [5.973, 5.071, 10.164], [9.35, 3.825, 1.496]]}}, "structure_relaxed_by_dft": {"cubic_cell_side_angstrom": 11.312, "positions_angstrom": {"O": [[3.641, 5.96, 8.828], [2.824, 10.481, 4.855], [8.27, 1.757, 2.763], [4.813, 7.949, 1.505], [4.35, 5.043, 0.662], [3.588, 8.398, 7.906], [3.56, 1.623, 8.59], [9.838, 9.19, 4.75], [11.13, 7.027, 0.305], [4.432, 6.53, 6.3], [9.342, 10.598, 9.254], [10.416, 10.565, 6.877], [5.241, 4.309, 7.442], [2.229, 7.075, 1.096], [0.957, 3.63, 2.596], [8.84, 6.35, 1.518], [0.749, 10.029, 3.394], [2.811, 2.088, 11.204], [3.932, 1.671, 5.112], [6.194, 7.481, 7.969], [7.487, 2.077, 9.038], [6.262, 11.195, 4.964], [5.11, 11.201, 1.822], [4.367, 0.11, 10.632], [6.662, 7.109, 10.943], [9.155, 8.806, 0.255], [10.418, 8.132, 2.523], [9.703, 10.796, 2.658], [9.446, 6.751, 6.747], [3.058, 8.725, 3.038], [10.708, 1.802, 3.756], [1.373, 7.996, 4.965], [7.858, 9.781, 6.52], [10.904, 4.008, 10.982], [7.553, 3.357, 0.072], [0.355, 1.267, 1.363], [0.692, 6.447, 7.297], [6.92, 0.715, 11.286], [8.104, 2.939, 6.641], [5.306, 2.545, 10.321], [8.577, 5.414, 3.911], [9.064, 0.368, 5.023], [6.453, 5.48, 2.314], [1.508, 1.075, 6.075], [9.875, 3.17, 8.62], [7.376, 7.783, 3.346], [5.38, 8.929, 5.877], [2.677, 4.689, 6.747], [0.882, 4.177, 8.61], [4.66, 3.658, 2.993], [4.204, 8.066, 10.388], [1.755, 7.541, 9.874], [5.601, 10.863, 7.609], [6.144, 9.583, 11.268], [0.337, 4.249, 5.869], [0.7, 10.615, 9.003], [10.261, 5.849, 9.141], [3.826, 6.086, 2.998], [1.081, 9.437, 0.428], [2.012, 1.355, 3.423], [10.506, 8.41, 8.479], [7.77, 4.742, 8.572]], "Si": [[4.903, 5.002, 2.159], [3.242, 7.5, 9.249], [0.664, 2.047, 2.711], [4.047, 5.319, 7.344], [10.745, 4.312, 9.441], [3.912, 1.669, 10.134], [9.357, 0.886, 3.489], [3.411, 7.402, 2.14], [6.899, 2.182, 10.565], [10.624, 10.079, 8.457], [10.516, 9.529, 3.307], [4.967, 7.892, 7.059], [2.57, 0.831, 4.92], [8.269, 3.286, 8.202], [9.234, 10.258, 5.824], [5.637, 11.079, 0.304], [5.512, 8.077, 0.034], [6.277, 10.301, 6.294], [1.961, 9.22, 4.194], [7.762, 6.332, 2.849], [9.784, 7.61, 1.057], [1.181, 7.896, 0.08], [10.526, 6.889, 7.914], [1.096, 4.865, 7.139]], "Sr": [[10.341, 10.952, 0.056], [10.721, 6.474, 4.744], [10.629, 2.025, 6.409], [5.679, 9.335, 3.42], [7.907, 8.645, 9.392], [2.721, 3.908, 4.357], [1.952, 4.248, 0.342], [5.897, 1.677, 3.358], [2.711, 10.876, 7.78], [7.376, 5.585, 6.336], [5.528, 1.926, 7.126], [2.474, 11.278, 1.19], [5.957, 5.065, 10.063], [9.313, 3.828, 1.564]]}}, "run_times": ["melt and quench on the learned potential PET-MAD-S 1.6 (with VASP's single points, to correct its pressure), 6 runs (98 to 100 atoms): 4,868 to 7,046 s each on 4 vCPUs (AMD EPYC, Intel Xeon).", "r²SCAN+rVV10 relaxation in VASP, 6 runs (98 to 100 atoms): 543 to 2,410 s each on 16 vCPUs (AMD EPYC).", "r²SCAN response to a field in VASP, 4 runs (98 to 100 atoms): 897 to 1,980 s each on 16 vCPUs (AMD EPYC, Intel Xeon).", "r²SCAN+rVV10 force constants in VASP, 4 runs (98 to 100 atoms): 424 to 610 s each on 16 vCPUs (AMD EPYC, Intel Xeon).", "r²SCAN+rVV10 elastic constants in VASP, 6 runs (98 to 100 atoms): 930 to 1,606 s each on 16 vCPUs (AMD EPYC, Intel Xeon).", "HSE06 levels in VASP, 4 runs (98 to 100 atoms): 177 to 322 s each on 16 vCPUs (AMD EPYC).", "r²SCAN optical spectrum in VASP, 4 runs (98 to 100 atoms): 414 to 1,134 s each on 16 vCPUs (AMD EPYC, Intel Xeon)."]}